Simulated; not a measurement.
{"material": "amorphous SiO₂/largely crystalline HfO₂ with an oxide layer of 75% Ce and 25% V", "family": "dipole layers between amorphous silica and largely crystalline hafnia", "design": {"dopant": "V", "codopant": "Ce", "share": 75}, "added_cations_1e14_per_cm2": {"Ce": 5.44, "V": 1.81}, "method": "Learned potentials made this structure. NEP89 quenched the two films, and PET-MAD relaxed them, and then, with every mass set to 25 u, melted the middle of the stack at 5000 K, held it at 3200 K for 4.5 ps, cooled it to 1400 K in 9 ps and then to 100 K, and relaxed it. r²SCAN at 500 eV (PAW, Γ point, dipole correction) then relaxed it for up to 12 steps, towards 0.12 eV/Å. Atoms tagged 0 stayed where the potentials put them, and those tagged 2 moved as one body. The undoped stacks' and crystalline oxides' values were calculated beforehand in the DFT code, with the same PAW files. A threshold shift is the vacuum step of a blank, which is the same stack with a layer of HfO₂, less this stack's.", "check_against_measurements": "This method missed its check: for six elements, differences between mean shifts were 0.32 V off, where 0.25 was allowed and predicting no change gives 0.44. That supports a large change's direction, and not its size. The other quantities are unchecked. No measured shift was compared for Ce. No measured shift was compared for V.", "limits": "There is no silicon channel, gate metal or fixed charge, and the layer was put at the interface by hand. The potentials have no explicit long-range electrostatics. PET-MAD's energies favour large dipoles more than r²SCAN's do, so it probably exaggerates differences between layers. The slab's free faces can set its gap. The melt's height is fixed by an assumed volume for each oxide, which the added thickness mostly repeats.", "note": "This is one small glass. Its step scatters from glass to glass by 0.6 to 1.2 V, depending on the layer, so only the mean of many is a prediction. A state's shares are as the DFT code divides it among the atoms, and another division would give other shares.", "zero_of_the_shifts": "The blank only adds HfO₂ to HfO₂, which should shift nothing, yet its vacuum step lies 0.26 ± 0.05 V from that of the stack with no layer, for an unknown cause. So the zero of these shifts is unsure by about that much, and those from the blank were mostly more negative than the measured ones.", "threshold_shift_of_all_cells_V": {"mean": -0.461, "standard_error": 0.061, "cells": 122, "mean_from_the_stack_with_no_layer": -0.198}, "r2SCAN": {"vacuum_step_hafnia_less_silica_eV": -1.426, "slab_gap_eV": 1.693, "highest_filled_state_shares": {"O": 0.94, "Si": 0.0, "Hf": 0.03, "Ce": 0.02, "V": 0.01}, "lowest_empty_state_shares": {"O": 0.03, "Si": 0.0, "Hf": 0.0, "Ce": 0.97, "V": 0.0}, "threshold_shift_V": 0.692, "largest_force_left_eV_per_angstrom": 0.062, "dopants": {"Ce": {"effective_coordination_number": 4.93, "oxygen_bond_angstrom": 2.23, "share_of_its_oxygens_on_Si": 0.12, "share_of_its_oxygens_on_Hf": 0.62}, "V": {"effective_coordination_number": 4.41, "oxygen_bond_angstrom": 1.766, "share_of_its_oxygens_on_Si": 0.3, "share_of_its_oxygens_on_Hf": 0.4}}, "Si_O_Si_bridges": 44, "oxygens_on_one_Si": 8, "O_O_bonds": 0}, "structure_from_the_learned_potentials": {"cell_angstrom": [10.5, 10.5, 30.0], "elements": "O O Si O O O O O O O Si O O O Si Si O O Si Si O O Si Si O O Si O Si Si O Si Si Si Si Si O Si Si O Si O Si O O O O O Si O O O O O O Si O O O O O O O Si O O Si O O O O O O Hf Hf Hf O O O Hf O O O O O Hf O O O Hf Hf Hf O O O Hf O O O O O Hf O O O O O O O Hf O O O O Hf O Hf O O Hf Hf O O O Hf O O O O O Hf O Hf Hf Hf Hf O Hf O O O Hf O Hf O O Ce O O O O V O Ce O O O Ce O O Ce O O V Ce O Ce O O", "tags": "1010001011010010111101101000001110001111111110101111000010000010000101112211222121112211111212222121121221212212111112122111222222211112111222211111111111111111111111111", "positions_angstrom": [[8.558, 8.894, 10.277], [10.096, 2.97, 6.351], [1.347, 9.653, 11.595], [10.276, 7.886, 8.474], [8.275, 9.634, 7.831], [0.673, 5.413, 7.593], [8.394, 5.24, 10.488], [6.567, 9.819, 5.686], [1.255, 6.144, 9.959], [1.521, 0.502, 12.558], [7.968, 6.648, 6.7], [8.395, 2.45, 13.561], [10.433, 0.871, 7.896], [6.603, 4.826, 8.692], [5.444, 5.705, 12.607], [10.237, 1.318, 6.341], [4.139, 0.399, 13.445], [6.935, 7.436, 20.029], [7.89, 1.724, 12.221], [1.505, 4.942, 11.045], [8.426, 7.992, 5.844], [2.765, 3.928, 10.637], [4.966, 0.595, 12.025], [3.906, 7.888, 8.25], [6.066, 7.332, 15.874], [9.047, 0.356, 5.716], [1.273, 0.52, 8.726], [5.052, 3.951, 6.87], [8.095, 9.594, 6.218], [8.754, 8.41, 8.783], [3.849, 1.38, 11.123], [5.18, 8.113, 10.955], [3.202, 2.458, 10.072], [2.573, 0.771, 6.187], [4.541, 2.48, 7.321], [5.128, 10.182, 6.351], [2.437, 8.605, 12.06], [2.623, 1.045, 13.678], [8.804, 9.145, 11.844], [8.139, 8.021, 12.747], [6.852, 5.602, 10.133], [5.482, 9.624, 11.498], [3.623, 3.773, 14.248], [4.706, 7.142, 12.192], [2.721, 2.648, 13.481], [2.347, 10.496, 7.622], [6.271, 1.542, 12.148], [4.578, 6.407, 8.101], [9.268, 3.857, 10.339], [0.161, 4.026, 11.126], [5.93, 4.899, 11.29], [8.442, 2.577, 10.934], [7.896, 7.128, 8.269], [5.435, 1.147, 7.033], [3.135, 2.264, 6.525], [9.962, 4.317, 7.313], [8.483, 0.193, 12.25], [4.354, 2.448, 8.928], [2.32, 7.533, 8.011], [6.473, 6.124, 6.343], [8.878, 5.3, 6.59], [1.109, 0.936, 5.506], [4.116, 8.366, 9.769], [0.96, 6.769, 8.486], [9.624, 3.639, 8.76], [4.681, 8.892, 7.236], [5.628, 5.337, 7.494], [1.838, 1.877, 9.412], [3.78, 10.468, 5.427], [10.406, 9.09, 12.149], [4.976, 6.338, 18.664], [1.145, 10.0, 10.002], [5.708, 5.677, 22.562], [6.963, 2.175, 24.144], [5.784, 5.76, 20.478], [6.091, 2.242, 20.129], [8.432, 5.679, 22.749], [5.709, 2.176, 22.562], [5.671, 0.426, 24.518], [6.577, 7.163, 17.794], [5.67, 7.432, 24.518], [1.539, 0.412, 19.884], [8.032, 5.91, 17.867], [1.722, 5.687, 12.455], [0.416, 3.928, 24.51], [9.548, 7.428, 23.037], [8.638, 7.286, 15.33], [3.967, 9.02, 18.101], [9.495, 7.754, 21.027], [3.367, 3.61, 19.047], [5.793, 2.57, 16.53], [6.966, 9.174, 24.144], [4.251, 1.715, 19.542], [3.184, 2.178, 22.758], [5.712, 9.173, 22.56], [9.546, 3.928, 23.036], [0.417, 0.427, 24.511], [9.641, 3.822, 17.009], [8.433, 9.177, 22.75], [7.452, 3.548, 15.777], [10.268, 5.645, 18.996], [4.296, 7.43, 23.048], [4.325, 7.253, 20.938], [8.113, 7.426, 24.567], [2.858, 3.928, 24.57], [1.667, 7.393, 20.686], [5.67, 3.93, 24.519], [4.588, 4.046, 20.804], [8.111, 3.928, 24.562], [1.708, 9.176, 24.144], [9.798, 3.939, 20.871], [0.416, 7.428, 24.511], [6.873, 9.143, 17.729], [0.771, 8.303, 14.85], [0.968, 5.392, 20.5], [4.287, 0.963, 16.751], [0.322, 2.013, 20.43], [0.459, 5.672, 22.554], [1.778, 3.482, 20.456], [1.71, 5.675, 24.142], [6.965, 5.678, 24.143], [7.1, 4.196, 20.108], [6.976, 0.403, 20.266], [4.878, 3.023, 14.858], [9.547, 0.428, 23.038], [3.181, 9.18, 22.758], [2.857, 0.428, 24.573], [3.182, 5.679, 22.756], [0.456, 2.176, 22.556], [8.113, 0.426, 24.565], [4.297, 0.428, 23.049], [6.992, 2.306, 18.33], [3.199, 7.436, 19.249], [7.876, 9.084, 20.565], [0.464, 9.062, 20.307], [4.298, 3.93, 23.047], [4.201, 4.948, 13.269], [8.821, 4.205, 18.845], [9.228, 9.2, 19.066], [0.458, 9.173, 22.556], [8.429, 2.177, 22.75], [1.71, 2.177, 24.142], [2.856, 7.428, 24.571], [1.055, 4.117, 16.385], [4.829, 3.779, 17.765], [1.395, 8.558, 18.483], [10.455, 10.095, 14.66], [6.401, 7.193, 10.324], [3.674, 8.296, 14.914], [9.711, 9.557, 16.566], [1.933, 0.594, 15.08], [8.977, 2.981, 15.22], [9.55, 2.162, 18.952], [10.173, 7.462, 17.185], [6.774, 0.758, 16.19], [9.408, 1.448, 15.836], [0.973, 6.096, 16.522], [2.534, 7.135, 13.79], [9.714, 0.271, 21.024], [2.684, 4.605, 15.242], [2.766, 0.342, 17.997], [2.527, 5.523, 19.074], [6.792, 9.196, 14.418], [7.311, 7.544, 14.396], [8.26, 0.469, 17.752], [6.647, 6.036, 13.616], [5.298, 9.553, 15.93], [10.482, 3.707, 14.714], [2.022, 2.807, 17.71]]}, "structure_after_r2SCAN": {"cell_angstrom": [10.5, 10.5, 30.0], "elements": "O O Si O O O O O O O Si O O O Si Si O O Si Si O O Si Si O O Si O Si Si O Si Si Si Si Si O Si Si O Si O Si O O O O O Si O O O O O O Si O O O O O O O Si O O Si O O O O O O Hf Hf Hf O O O Hf O O O O O Hf O O O Hf Hf Hf O O O Hf O O O O O Hf O O O O O O O Hf O O O O Hf O Hf O O Hf Hf O O O Hf O O O O O Hf O Hf Hf Hf Hf O Hf O O O Hf O Hf O O Ce O O O O V O Ce O O O Ce O O Ce O O V Ce O Ce O O", "tags": "1010001011010010111101101000001110001111111110101111000010000010000101112211222121112211111212222121121221212212111112122111222222211112111222211111111111111111111111111", "positions_angstrom": [[8.543, 8.952, 10.249], [10.096, 2.97, 6.351], [1.335, 9.636, 11.565], [10.276, 7.886, 8.474], [8.275, 9.634, 7.831], [0.673, 5.413, 7.593], [8.383, 5.23, 10.496], [6.567, 9.819, 5.686], [1.237, 6.14, 9.961], [1.517, 0.492, 12.514], [7.968, 6.648, 6.7], [8.396, 2.466, 13.518], [10.433, 0.871, 7.896], [6.603, 4.826, 8.692], [5.412, 5.724, 12.557], [10.237, 1.318, 6.341], [4.133, 0.404, 13.413], [6.807, 7.47, 19.916], [7.885, 1.723, 12.189], [1.484, 4.932, 11.037], [8.426, 7.992, 5.844], [2.755, 3.936, 10.62], [4.968, 0.604, 11.99], [3.906, 7.888, 8.25], [6.057, 7.368, 15.752], [9.047, 0.356, 5.716], [1.273, 0.52, 8.726], [5.052, 3.951, 6.87], [8.095, 9.594, 6.218], [8.754, 8.41, 8.783], [3.842, 1.379, 11.104], [5.192, 8.127, 10.932], [3.194, 2.467, 10.06], [2.573, 0.771, 6.187], [4.541, 2.48, 7.321], [5.128, 10.182, 6.351], [2.412, 8.585, 12.046], [2.617, 1.065, 13.618], [8.791, 9.148, 11.815], [8.124, 7.982, 12.651], [6.847, 5.602, 10.126], [5.491, 9.642, 11.464], [3.601, 3.785, 14.15], [4.703, 7.176, 12.172], [2.698, 2.663, 13.38], [2.347, 10.496, 7.622], [6.271, 1.547, 12.125], [4.578, 6.407, 8.101], [9.256, 3.85, 10.331], [0.148, 4.005, 11.12], [5.887, 4.903, 11.25], [8.433, 2.554, 10.896], [7.896, 7.128, 8.269], [5.435, 1.147, 7.033], [3.135, 2.264, 6.525], [9.962, 4.317, 7.313], [8.49, 0.194, 12.265], [4.354, 2.448, 8.928], [2.32, 7.533, 8.011], [6.473, 6.124, 6.343], [8.878, 5.3, 6.59], [1.109, 0.936, 5.506], [4.114, 8.378, 9.762], [0.96, 6.769, 8.486], [9.624, 3.639, 8.76], [4.681, 8.892, 7.236], [5.628, 5.337, 7.494], [1.832, 1.876, 9.412], [3.78, 10.468, 5.427], [10.391, 9.092, 12.121], [4.868, 6.384, 18.493], [1.142, 9.983, 9.981], [5.548, 5.721, 22.387], [6.803, 2.219, 23.969], [5.664, 5.796, 20.318], [5.945, 2.274, 19.994], [8.271, 5.724, 22.574], [5.549, 2.22, 22.387], [5.511, 0.471, 24.344], [6.48, 7.248, 17.694], [5.509, 7.476, 24.343], [1.388, 0.445, 19.706], [7.974, 6.042, 17.757], [1.694, 5.661, 12.454], [0.256, 3.972, 24.335], [9.387, 7.472, 22.862], [8.65, 7.28, 15.207], [3.836, 9.091, 18.009], [9.355, 7.812, 20.85], [3.26, 3.648, 18.916], [5.75, 2.588, 16.404], [6.805, 9.218, 23.969], [4.089, 1.71, 19.412], [3.023, 2.222, 22.583], [5.551, 9.217, 22.385], [9.386, 3.972, 22.861], [0.257, 0.471, 24.336], [9.6, 3.957, 16.89], [8.273, 9.221, 22.575], [7.429, 3.586, 15.727], [10.21, 5.725, 18.845], [4.135, 7.474, 22.873], [4.189, 7.281, 20.767], [7.952, 7.47, 24.392], [2.698, 3.972, 24.395], [1.552, 7.436, 20.528], [5.51, 3.974, 24.344], [4.467, 4.07, 20.647], [7.95, 3.972, 24.387], [1.548, 9.221, 23.969], [9.671, 4.004, 20.692], [0.256, 7.472, 24.336], [6.758, 9.228, 17.649], [0.761, 8.42, 14.759], [0.877, 5.437, 20.361], [4.276, 0.996, 16.616], [0.192, 2.05, 20.259], [0.299, 5.716, 22.379], [1.654, 3.514, 20.309], [1.549, 5.72, 23.967], [6.804, 5.722, 23.968], [6.978, 4.237, 19.909], [6.805, 0.458, 20.23], [4.877, 3.031, 14.709], [9.386, 0.473, 22.863], [3.021, 9.224, 22.583], [2.697, 0.472, 24.398], [3.021, 5.723, 22.581], [0.296, 2.22, 22.381], [7.952, 0.47, 24.39], [4.137, 0.473, 22.874], [6.845, 2.217, 18.214], [3.086, 7.468, 19.089], [7.738, 9.156, 20.395], [0.332, 9.102, 20.145], [4.137, 3.974, 22.872], [4.151, 5.0, 13.217], [8.738, 4.313, 18.718], [9.117, 9.254, 18.897], [0.298, 9.217, 22.381], [8.269, 2.221, 22.575], [1.55, 2.221, 23.967], [2.695, 7.472, 24.396], [1.018, 4.203, 16.283], [4.772, 3.761, 17.683], [1.251, 8.55, 18.317], [10.407, 10.202, 14.556], [6.408, 7.199, 10.309], [3.647, 8.361, 14.912], [9.596, 9.6, 16.403], [1.913, 0.653, 15.024], [8.965, 3.061, 15.147], [9.432, 2.24, 18.778], [10.105, 7.508, 17.04], [6.769, 0.807, 15.977], [9.455, 1.536, 15.769], [0.987, 6.187, 16.347], [2.46, 7.149, 13.782], [9.558, 0.321, 20.84], [2.684, 4.572, 15.195], [2.722, 0.421, 17.862], [2.428, 5.545, 18.91], [6.788, 9.204, 14.269], [7.296, 7.542, 14.297], [8.205, 0.524, 17.581], [6.63, 6.024, 13.557], [5.263, 9.602, 15.73], [10.463, 3.793, 14.614], [1.934, 2.816, 17.581]]}, "run_times": ["melt and quench of 2 cells with the learned potential PET-MAD, 64 runs (169 atoms): 2,076 to 7,426 s each on 4 vCPUs (AMD EPYC, Intel Xeon).", "r²SCAN relaxation, 126 runs (169 atoms): 527 to 4,284 s each on 16 vCPUs (AMD EPYC, Intel Xeon).", "HSE06 single point, 4 runs (169 atoms): 1,064 to 1,341 s each on 16 vCPUs (AMD EPYC, Intel Xeon).", "r²SCAN relaxation, with no result as it passed its time limit: 21,604 s on 16 vCPUs (Intel Xeon)."]}